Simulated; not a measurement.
{"formula": "Ba2Ag(BO3)2", "space_group": "C2/m", "property": "band gap and magnetic moments under pressure", "method": {"name": "r²SCAN, from cells of slightly less and more volume with the shape and atoms relaxed, at 0 K", "program": "dft", "known_error": "In our tests of r²SCAN on nine mostly stiff crystals without moments, the gap's dE/d ln V was on average 1.0 eV from the measured one and its dE/dP 7 meV per GPa, though a soft crystal's error per GPa can be many times that, and those tests say nothing of a magnet's slopes."}, "notes": ["The remaining notes are on the crystal's structure and ground state.", "r²SCAN can choose the wrong magnetic order, or give one to a crystal that really has none."], "caution": "Some of these results are doubtful; see the notes after them.", "structure": {"cell": {"a": 10.589, "b": 5.175, "c": 6.362, "beta": 115.42}, "sites": [["Ag", "2a", 0, 0, 0], ["Ba", "4i", 0.1963, 0, 0.7003], ["B", "4i", 0.481, 0, 0.2366], ["O", "4i", 0.3405, 0, 0.1606], ["O", "8j", 0.0594, 0.2729, 0.2813]], "relaxed_in": "r²SCAN", "starting_structure": "a calculated one from the Open Quantum Materials Database"}, "values": {"gap_slope_with_pressure_meV_per_GPa": 0.1, "gap_slope_with_log_volume_eV": 0.0, "least_direct_gap_slope_with_log_volume_eV": -0.66, "log_moment_slope_with_log_volume": -0.52, "hydrostatic_bulk_modulus_GPa": 58.5}, "ground_state": {"method": "r²SCAN", "program": "dft", "energy_above_hull_meV_per_atom": 0, "band_gap_eV": 0.59, "magnetic_order": "antiferromagnetic"}, "notes_on_the_results": {"notes": ["With 2% less and more volume (steps of 0.02 in ln V), and the shape and atoms relaxed, in the same magnetic order, the pressure changes by +1.20 and −1.14 GPa, which is a bulk modulus of 58.5 GPa. Each 1% of volume changes a by 0.71%, b by 0.04% and c by 0.42%, and the angles too.", "The r²SCAN gap changes by −2 meV when squeezed and by −2 meV when stretched, so dE/d ln V is 0.00 eV and dE/dP is 0.1 meV per GPa. The two sides differ, so that slope is rough.", "The least direct gap changes by +13 meV when squeezed and by −13 meV when stretched, so its dE/d ln V is −0.66 eV and its dE/dP is 11.3 meV per GPa.", "The integral of the spin density's size, which is 0.07 μB per atom, changes by +1.05% when squeezed and by −1.04% when stretched, so d ln m/d ln V is −0.52.", "A slope of under 1 eV in the volume is within the method's error, so even its sign is unsure.", "The remaining notes are on the crystal's structure and ground state.", "Without a U, the gap in r²SCAN of a compound with moments on an open d shell can be several times too narrow."]}, "run_times": {"this_property": ["r²SCAN relaxation in a fixed cell, 9 runs (22 atoms, 126 k-points, spin-polarised): from 41 s (5 steps) to 60 s (4 steps) on 16 vCPUs (AMD EPYC), summing to 7.7 min.", "r²SCAN single point with band energies, 3 runs (22 atoms, 126 k-points, bands at 96 k-points, spin-polarised): 29 to 52 s each on 16 vCPUs (AMD EPYC), summing to 2.0 min.", "Together these used 2.6 vCPU-hours."]}}